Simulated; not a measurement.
{"material": "P-6m2 NbN(10-10) on C2/m CuAl(001)", "family": "joints between two conductors", "design": {"substrate": "CuAl", "film": "NbN P-6m2", "fit": 1}, "method": "One abrupt interface between two stoichiometric slabs in vacuum, at 0 K, with the film strained to the substrate. Indices are on the axes of each space group's standard setting. Each crystal was relaxed beforehand in r²SCAN+rVV10 in VASP. The learned potential PET-MAD ranked its faces and endings, and with D3 chose the arrangement, and but for magnetic metals and some other magnets set the film's thinning and inner displacements and each slab's far face, which DFT holds as they are. r²SCAN+rVV10 in our DFT code (PAW, 480 eV, dipole correction) relaxed up to 6 Å on each side of the interface, and the same atoms of each slab alone, for up to three pairs of endings. The values are those of the pair with the highest work of separation less the cost of its two cuts, which is the potential's.", "check_against_measurements": {"summary": "The works were compared with published values for 30 pairs. The 6 pairs of solid elements, whose values rest on estimated surface energies, were 0.27 J/m² off (root mean square), but the 24 of a metal on a carbide, nitride or boride, mostly measured as liquid drops and then raised by 28% (the median by which the solid metals' calculated surface energies exceed their liquids' measured surface tensions), were 1.3 J/m² too high on average, and their differences hardly beat predicting none (1.15 against 1.26 J/m²). The work functions of 41 faces, nearly all of elements, were 0.31 eV off, and 0.11 eV too low on average. Works between other compounds, and the distance, are unchecked. About a fifth of the library was added after this comparison: most of its magnets, ordered alloys and semimetals, every crystal of over 24 atoms, and those with Pr, Nd or a noble gas.", "properties": {"work of separation": {"bar": "missed, with an error in a change of 1.18 J/m², against a bar of 0.45 and 1.44 for predicting no change", "least_change_taken_as_resolved": "1.45 J/m²"}, "contact potential": {"bar": "missed, with an error in a change of 0.41 eV, against a bar of 0.30 and 0.82 for predicting no change", "least_change_taken_as_resolved": "0.45 eV"}}}, "warnings": ["Nothing tests whether the two crystals would react, or whether this interface could be grown. Other faces, endings or oxygen contents can give very different values."], "caution": "Some of these results are doubtful; see the notes after them.", "substrate": {"formula": "CuAl", "space_group": "C2/m", "lattice_lengths_A": [11.932, 4.062, 6.834], "face": "(001)", "cells_in_the_ending": 1, "outer_planes_before_relaxing": "CuAl₂, Cu₂ at 1.3 Å, Al₂ at 2.7 Å", "bare_work_function_eV": 4.04}, "film": {"formula": "NbN", "space_group": "P-6m2", "lattice_lengths_A": [2.948, 2.948, 2.873], "face": "(10-10)", "cells_in_the_ending": 1, "outer_planes_before_relaxing": "N, Nb at 0.9 Å, N at 2.6 Å", "note": "The lattice lengths are the unstrained crystal's, and the bare levels the strained film's.", "bare_work_function_eV": 5.6}, "fit": "3 cells of NbN(10-10) on 1 of CuAl(001), with [1-213] along [010], in 24.2 Å² and 60 atoms; the film is strained by −0.7% and −4.0% in the plane and +1.4% along its normal", "values": {"work_of_separation_J_per_m2": 2.79, "shortest_distance_across_A": 1.91, "contact_potential_eV": 1.56}, "standard_errors": {}, "definitions": {"work_of_separation_J_per_m2": "The energy to part the interface into two relaxed slabs, with the film still strained.", "shortest_distance_across_A": "The shortest distance between an atom of the substrate and one of the film.", "contact_potential_eV": "The film's work function less the substrate's, on the bare faces that join."}, "search": ["the learned potential PET-MAD, with D3's dispersion, relaxed 30 placings of 3 pairs of endings, and has a work of separation of 3.12 J/m² for this one", "CuAl ends, before relaxing and in one cell of its face, in CuAl₂, Cu₂ at 1.3 Å, Al₂ at 2.7 Å", "NbN ends, before relaxing and in one cell of its face, in N, Nb at 0.9 Å, N at 2.6 Å"], "other_endings": ["in the same DFT with CuAl ending in Cu₂, Al₂ at 1.4 Å, Al at 1.7 Å, Cu₂ at 3.0 Å, which ranks 0.65 J/m² behind: contact potential +1.11 eV and work of separation 2.15 J/m² (its joined cell's furthest atom, of N, moved 0.22 Å)", "in the same DFT with CuAl ending in Cu₂, CuAl₂ at 1.3 Å, Cu₂ at 2.7 Å, which ranks 0.81 J/m² behind: contact potential +0.81 eV and work of separation 2.11 J/m² (its joined cell's furthest atom, of N, moved 0.21 Å)"], "bonding": "shortest distance across 1.91 Å (N–Al, the film's atom first); contacts within 1.17 times their covalent radii and 0.7 Å of both atoms' shortest: N–Al 8.3 per nm² at 1.91–1.92 Å, N–Cu 4.1 per nm² at 1.96 Å", "structure": {"cell_A": [[4.062, 0.0, 0.0], [2.031, 5.966, 0.0], [0.0, 0.0, 43.2]], "symbols": "Cu Cu Al Al Al Cu Cu Al Cu Al Cu Cu Al Al Al Cu Cu Al Cu Al Cu Cu Al Al Al Cu Cu Al Cu Al Nb N Nb N Nb N Nb N Nb N Nb N Nb N Nb N Nb N Nb N Nb N Nb N Nb N Nb N Nb N", "substrate_atoms": 30, "positions_from_the_learned_potential_A": [[4.06, 2.42, 7.48], [2.03, 4.03, 7.52], [4.06, 0.18, 8.6], [2.03, 2.01, 8.67], [4.06, 4.26, 9.01], [2.03, 0.35, 10.34], [4.06, 1.96, 10.34], [2.03, 5.56, 11.56], [4.06, 4.13, 11.6], [2.03, 2.7, 11.61], [2.03, 0.35, 12.87], [4.06, 1.99, 12.94], [4.06, 4.07, 14.18], [4.06, 0.11, 14.4], [2.03, 2.12, 14.61], [2.03, 4.2, 15.86], [4.06, 5.84, 15.92], [4.06, 3.51, 17.18], [2.03, 2.06, 17.2], [4.06, 0.62, 17.23], [2.03, 4.25, 18.5], [4.06, 5.86, 18.53], [2.03, 1.97, 19.74], [4.06, 3.96, 19.95], [4.06, 0.04, 20.23], [4.07, 2.12, 21.45], [2.03, 3.75, 21.46], [2.03, 1.54, 22.74], [2.03, 5.93, 22.72], [4.06, 4.36, 22.76], [4.07, 1.95, 35.72], [4.06, 3.94, 34.82], [3.05, 2.94, 33.14], [3.05, 4.93, 32.26], [4.06, 1.95, 30.54], [4.07, 3.93, 29.67], [3.05, 2.94, 27.95], [3.05, 4.92, 27.09], [2.04, 3.94, 25.36], [4.07, 3.94, 24.59], [2.03, 3.94, 35.72], [2.03, 5.92, 34.82], [5.08, 4.93, 33.14], [3.05, 0.95, 32.26], [2.03, 3.94, 30.54], [2.04, 5.92, 29.67], [5.08, 4.93, 27.96], [3.05, 0.96, 27.09], [4.07, 5.92, 25.37], [2.04, 5.92, 24.68], [4.07, 5.93, 35.72], [2.03, 1.95, 34.82], [1.02, 0.95, 33.14], [1.02, 2.94, 32.26], [4.06, 5.92, 30.54], [2.04, 1.95, 29.67], [1.02, 0.95, 27.95], [1.02, 2.94, 27.08], [4.07, 1.94, 25.35], [2.04, 1.94, 24.59]], "relaxed_positions_A": [[4.06, 2.42, 7.48], [2.03, 4.03, 7.52], [4.06, 0.18, 8.6], [2.03, 2.01, 8.67], [4.06, 4.26, 9.01], [2.03, 0.35, 10.34], [4.06, 1.96, 10.34], [2.03, 5.56, 11.56], [4.06, 4.13, 11.6], [2.03, 2.7, 11.61], [2.03, 0.35, 12.87], [4.06, 1.99, 12.94], [4.06, 4.07, 14.18], [4.06, 0.11, 14.4], [2.03, 2.12, 14.61], [2.03, 4.2, 15.86], [4.06, 5.84, 15.92], [4.06, 3.51, 17.18], [2.03, 2.06, 17.2], [4.06, 0.62, 17.23], [2.03, 4.25, 18.5], [4.06, 5.87, 18.55], [2.03, 1.98, 19.76], [4.06, 3.96, 19.95], [4.06, 0.04, 20.24], [4.06, 2.12, 21.48], [2.04, 3.76, 21.49], [2.03, 1.56, 22.76], [2.03, 5.93, 22.78], [4.07, 4.33, 22.77], [4.07, 1.96, 35.74], [4.07, 3.94, 34.84], [3.05, 2.95, 33.15], [3.05, 4.94, 32.27], [4.07, 1.95, 30.56], [4.07, 3.94, 29.68], [3.05, 2.94, 27.97], [3.06, 4.93, 27.1], [2.04, 3.94, 25.38], [4.07, 3.94, 24.64], [2.04, 3.94, 35.74], [2.04, 5.93, 34.84], [5.08, 4.93, 33.15], [3.05, 0.96, 32.27], [2.04, 3.94, 30.56], [2.04, 5.93, 29.68], [5.09, 4.93, 27.97], [3.05, 0.96, 27.1], [4.07, 5.93, 25.39], [2.04, 5.93, 24.74], [4.07, 5.93, 35.74], [2.04, 1.95, 34.84], [1.02, 0.96, 33.15], [1.02, 2.95, 32.27], [4.07, 5.93, 30.56], [2.04, 1.95, 29.68], [1.02, 0.96, 27.97], [1.02, 2.94, 27.08], [4.07, 1.94, 25.38], [2.04, 1.95, 24.64]], "largest_force_eV_per_A": 0.013}, "notes_on_the_results": {"known_limit": "Where a line on other endings gives only their values, their warnings weren't printed. Such an ending may have a field, charge in its bands, next to no gap or rearranged atoms, as about half of those in a test of junctions did. "}, "run_times": ["structure search with the learned potential PET-MAD and D3 (60 atoms): 123 s on 16 vCPUs (AMD EPYC).", "r²SCAN+rVV10 relaxation of a slab in our DFT code, 7 runs (30 to 60 atoms): 21 to 132 s each on 16 vCPUs (AMD EPYC, Intel Xeon).", "r²SCAN+rVV10 single point of a slab in our DFT code, 7 runs (30 to 60 atoms): 26 to 98 s each on 16 vCPUs (AMD EPYC, Intel Xeon)."]}